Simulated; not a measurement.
{"formula": "Ag2Ga2GeO6", "space_group": "C2/m", "property": "lattice thermal conductivity", "of": {"temperature_K": 600}, "method": {"name": "the phonons' Boltzmann equation with three-phonon, four-phonon and isotope scattering, and wave-like tunnelling between branches, on forces from r²SCAN", "program": "The DFT code, phono3py 4.13 and FourPhonon 1.3, with our own scripts for the force constants", "known_error": "In our test of r²SCAN near 300 K on 7 crystals with such strongly damped phonons, it was typically a factor of 1.4 from the measured value, and mostly too low."}, "notes": ["The crystal is taken as perfectly ordered, and any mixing of its elements on one kind of site, as in a solid solution, would usually lower the conductivity, and greatly if their masses differ widely.", "The conductivity is a mean over directions, for the perfect lattice as it is at 0 K, whether or not that survives to this temperature.", "The force constants were fitted to the forces in 128 randomly displaced supercells, with Born charges found by perturbation theory with r²SCAN.", "The strongest bonds set the cubic forces' share, which says little of a loosely held atom.", "The carriers' medians are weighted by the heat that each mode carries, and that of the free path needn't be the product of the other two. These medians follow whichever modes still carry the heat, so more scattering can raise them.", "Branches are counted from the lowest at each wavevector.", "The phonons' mesh has 990 wavevectors, and a listed mode's share of the heat is that of all its equivalent wavevectors together. The modes nearest Γ also stand for the longer waves that the mesh misses, so their shares, and those of the lowest frequencies, depend on the mesh. The four-phonon rates are sampled at random, so the lifetime and share of a mode that is scattered mostly that way can be far off.", "Tunnelling between branches is in the conductivity, and is left out of the shares of the heat and of the medians.", "An element's sites are numbered in the order in which the structure lists them.", "Wavevectors q are in the reciprocal axes of the conventional cell.", "The remaining notes are on the crystal's structure and ground state.", "r²SCAN puts Cu's and Ag's filled d levels too high, so such a compound's gap is typically 0.8 to 1.5 eV too narrow, and can close."], "caution": "Some of these results are doubtful; see the notes after them.", "structure": {"cell": {"a": 5.076, "b": 8.806, "c": 6.344, "beta": 101.43}, "sites": [["Ag", "4g", 0, 0.1659, 0], ["Ga", "4h", 0, 0.3377, 0.5], ["Ge", "2c", 0, 0, 0.5], ["O", "4i", 0.3538, 0, 0.6552], ["O", "8j", 0.1175, 0.1634, 0.3379]], "relaxed_in": "r²SCAN", "starting_structure": "a calculated one from the Alexandria database"}, "values": {"conductivity_W_per_m_K": 7.7, "conductivity_by_axis_W_per_m_K": {"a": 6.9, "b": 6.4, "c": 9.6}, "principal_conductivities_W_per_m_K": [6.4, 6.8, 10], "isotopically_pure_conductivity_W_per_m_K": 7.8, "conductivity_in_100_nm_grains_W_per_m_K": 5.4, "conductivity_by_axis_within_one_100_nm_grain_W_per_m_K": {"a": 5.5, "b": 5.2, "c": 5.5}, "frequency_below_which_heat_is_carried_in_100_nm_grains_cm-1": {"50%": 97, "90%": 255}, "percent_of_heat_by_the_lowest_three_branches_in_100_nm_grains": 40, "lattice_thermal_diffusivity_mm2_per_s": 2.5, "isochoric_heat_capacity_MJ_per_m3_K": 3.04, "heat_carriers": {"median_free_path_nm": 27, "median_speed_km_per_s": 3.9, "median_lifetime_ps": 7.5, "percent_of_heat_capacity_that_carries_half_the_heat": 1.0}, "frequency_below_which_heat_is_carried_cm-1": {"50%": 64, "90%": 225}, "percent_of_heat_by_frequency_cm-1": {"0 to 50": 42, "50 to 100": 23, "100 to 150": 13, "150 to 200": 9, "200 to 250": 6, "250 to 300": 3, "over 300": 4}, "percent_of_heat_by_branch": {"1": 26, "2": 15, "3": 15, "4": 7, "5": 4, "6": 6, "7 to 33": 28}, "modes_that_carry_the_most_heat": [{"branch": 1, "at": "q = (1/11, 0, 0)", "equivalent_wavevectors": 2, "frequency_cm-1": 12, "speed_km_per_s": 5.7, "lifetime_ps": 120, "percent_of_heat": 5.6}, {"branch": 1, "at": "q = (1/11, 1/5, 0)", "equivalent_wavevectors": 4, "frequency_cm-1": 16, "speed_km_per_s": 4.3, "lifetime_ps": 74, "percent_of_heat": 3.9}, {"branch": 3, "at": "q = (0, 0, 1/9)", "equivalent_wavevectors": 2, "frequency_cm-1": 40, "speed_km_per_s": 6.7, "lifetime_ps": 32, "percent_of_heat": 1.9}, {"branch": 2, "at": "q = (1/11, 0, −1/9)", "equivalent_wavevectors": 2, "frequency_cm-1": 30, "speed_km_per_s": 5.6, "lifetime_ps": 44, "percent_of_heat": 1.9}, {"branch": 1, "at": "q = (1/11, 1/5, −1/9)", "equivalent_wavevectors": 4, "frequency_cm-1": 31, "speed_km_per_s": 4.7, "lifetime_ps": 31, "percent_of_heat": 1.8}, {"branch": 1, "at": "q = (2/11, 1/5, −1/9)", "equivalent_wavevectors": 4, "frequency_cm-1": 28, "speed_km_per_s": 4.5, "lifetime_ps": 33, "percent_of_heat": 1.4}, {"branch": 1, "at": "q = (2/11, 0, −1/9)", "equivalent_wavevectors": 2, "frequency_cm-1": 25, "speed_km_per_s": 5.1, "lifetime_ps": 48, "percent_of_heat": 1.4}, {"branch": 1, "at": "q = (2/11, 1/5, 0)", "equivalent_wavevectors": 4, "frequency_cm-1": 27, "speed_km_per_s": 4.5, "lifetime_ps": 30, "percent_of_heat": 1.3}], "heat_capacity_weighted_anharmonic_linewidth_percent_of_frequency": 4.2, "cubic_forces_at_classical_thermal_displacements_percent_of_harmonic": 20, "four_phonon_percent_of_heat_carrying_phonons_scattering": 16, "tunnelling_percent_of_conductivity": 8}, "ground_state": {"method": "r²SCAN", "program": "dft", "energy_above_hull_meV_per_atom": 53, "magnetic_order": "none"}, "notes_on_the_results": {"notes": ["The direction of the lowest principal value lies along b.", "The conductivity would be 29% higher without four-phonon scattering, and 1% lower in the relaxation-time approximation.", "Our own correction for the longest sound waves, which phono3py's mesh samples poorly, gives 9% of the conductivity.", "The grains' walls are taken to scatter every phonon. The conductivity in grains includes 0.62 W/(m K) of tunnelling, which was calculated again with the walls' scattering added to the modes' widths. The values by axis within one grain include tunnelling.", "Tunnelling isn't calculated again for the mean values without four-phonon scattering and with one isotope of each element, but is held at 0.61 W/(m K).", "By the fitted force constants, the lowest optical mode at Γ is 65 cm⁻¹, moving the atoms mostly along a, with 58% of its kinetic energy on Ag, 21% on Ga and 11% on O; and the lowest mode of the waves that double the cell, at q = (0, 0, 1/2), is 21 cm⁻¹, moving the atoms mostly along a, with 46% of its kinetic energy on Ga, 30% on O (19% on O2 and 11% on O1) and 24% on Ge. Under 40 cm⁻¹ the fit can be off by tens of cm⁻¹, and can hide a weak instability. A mode can be low because its atoms are heavy, so these shares needn't show which atom is held most loosely.", "At 600 K its phonons are strongly damped. Heat then also shifts their frequencies, which is left out, and can change the value by a third or more.", "A separate calculation of its harmonic spectrum, by frozen waves, found no imaginary mode at its own wavevectors."]}, "run_times": {"this_property": ["Drawing of randomly displaced supercells: 3 s on 4 vCPUs (AMD EPYC).", "r²SCAN single point, 110 runs: from 8 s (44 atoms, 12 k-points) to 23 s (55 atoms, 3×3×3 k-mesh) on 16 vCPUs, summing to 22 min.", "r²SCAN single point, 22 runs: from 16 s (33 atoms, 12 k-points) to 25 s (33 atoms, 16 k-points) on 4 vCPUs (AMD EPYC), summing to 7.1 min.", "r²SCAN DFPT permittivity and Born charges with their ground state (11 atoms, 180 k-points, further k-points of its own for the field's response): 52 s on 16 vCPUs (AMD EPYC).", "phono3py and FourPhonon, phonon Boltzmann transport with three-phonon scattering and randomly sampled four-phonon processes, after a fit of force constants to given forces (11 atoms, 990 three-phonon q-points): 7.8 min on 16 vCPUs (AMD EPYC).", "Together these used 8.5 vCPU-hours."]}}